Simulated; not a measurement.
{"formula": "ZnCrO4", "space_group": "C2/m", "property": "electric field gradients and quadrupole couplings", "method": {"name": "r²SCAN", "program": "dft", "known_error": "In our tests on 74 crystals, 83 quadrupole couplings of various elements lay typically 10% from the measured ones, and within 25% four times in five, though small ones can be far off."}, "notes": ["The gradients are for atoms at rest. Vzz is the tensor's principal value of largest size. A coupling is the size of eQVzz/h, for the isotope's tabulated quadrupole moment Q (Stone, IAEA, INDC(NDS)-0833, 2021). A site's number counts its element's sites in the structure's order.", "The remaining notes are on the crystal's structure and ground state.", "The gap in r²SCAN is typically 20 to 30% too narrow, by our tests."], "caution": "Some of these results are doubtful; see the notes after them.", "structure": {"cell": {"a": 9.915, "b": 9.106, "c": 6.72, "beta": 104.2}, "sites": [["Zn", "4g", 0, 0.1817, 0], ["Zn", "4i", 0.2049, 0, 0.3635], ["Cr", "4h", 0, 0.2553, 0.5], ["Cr", "4i", 0.2757, 0, 0.9103], ["O", "4i", 0.1431, 0, 0.0374], ["O", "4i", 0.2128, 0, 0.6644], ["O", "8j", 0.044, 0.1553, 0.3153], ["O", "8j", 0.1336, 0.3533, 0.6056], ["O", "8j", 0.1358, 0.3518, 0.0223]], "relaxed_in": "r²SCAN", "starting_structure": "a calculated one from the Alexandria database"}, "values": {"sites": {"Zn1": {"Vzz_1e21_V_per_m2": 2.37, "asymmetry": 0.02, "Vzz_axis": "at 51° to its shortest bond (to O)", "isotope": "67Zn", "quadrupole_coupling_size_MHz": 6.98, "highest_NQR_line_MHz": 2.09}, "Zn2": {"Vzz_1e21_V_per_m2": 1.16, "asymmetry": 0.96, "Vzz_axis": "along b", "isotope": "67Zn", "quadrupole_coupling_size_MHz": 3.43, "highest_NQR_line_MHz": 0.914}, "Cr1": {"Vzz_1e21_V_per_m2": 2.48, "asymmetry": 0.92, "isotope": "53Cr", "quadrupole_coupling_size_MHz": 8.99, "highest_NQR_line_MHz": 5.09}, "Cr2": {"Vzz_1e21_V_per_m2": 3.01, "asymmetry": 0.61, "isotope": "53Cr", "quadrupole_coupling_size_MHz": 10.9, "highest_NQR_line_MHz": 5.8}, "O1": {"Vzz_1e21_V_per_m2": 3.9, "asymmetry": 0.1, "isotope": "17O", "quadrupole_coupling_size_MHz": 2.42, "highest_NQR_line_MHz": 0.723}, "O2": {"Vzz_1e21_V_per_m2": -5.03, "asymmetry": 0.84, "isotope": "17O", "quadrupole_coupling_size_MHz": 3.11, "highest_NQR_line_MHz": 0.845}, "O3": {"Vzz_1e21_V_per_m2": 4.99, "asymmetry": 0.99, "isotope": "17O", "quadrupole_coupling_size_MHz": 3.09, "highest_NQR_line_MHz": 0.819}, "O4": {"Vzz_1e21_V_per_m2": 4.52, "asymmetry": 0.69, "isotope": "17O", "quadrupole_coupling_size_MHz": 2.8, "highest_NQR_line_MHz": 0.779}, "O5": {"Vzz_1e21_V_per_m2": -4.68, "asymmetry": 0.97, "isotope": "17O", "quadrupole_coupling_size_MHz": 2.9, "highest_NQR_line_MHz": 0.77}}}, "ground_state": {"method": "r²SCAN", "program": "dft", "energy_above_hull_meV_per_atom": 20, "magnetic_order": "none"}, "notes_on_the_results": {"notes": ["Where the asymmetry is near 1, Vzz's sign and axis say little.", "The remaining notes are on the crystal's structure and ground state.", "The crystal lies 20 meV per atom above another structure of this formula, one from the Materials Project in space group Cmcm."]}, "run_times": {"this_property": ["r²SCAN single point with electric field gradients (24 atoms, 147 k-points): 12 s on 16 vCPUs (AMD EPYC)."]}}